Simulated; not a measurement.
{"material": "amorphous SiO₂/largely crystalline HfO₂ with an oxide layer of Po, at 3.6×10¹⁴ cations/cm²", "family": "thinner and thicker dipole layers between amorphous silica and largely crystalline hafnia", "design": {"dopant": "Po", "codopant": null, "share": 50, "cations": 4}, "added_cations_1e14_per_cm2": {"Po": 3.63}, "method": "Learned potentials made this structure. NEP89 quenched the two films, and PET-MAD relaxed them, and then, with every mass set to 25 u, melted the middle of the stack at 5000 K, held it at 3200 K for 4.5 ps, cooled it to 1400 K in 9 ps and then to 100 K, and relaxed it. r²SCAN at 500 eV (PAW, Γ point, dipole correction) then relaxed it for up to 12 steps, towards 0.12 eV/Å. Atoms tagged 0 stayed where the potentials put them, and those tagged 2 moved as one body. The undoped stacks' and crystalline oxides' values were calculated beforehand in the DFT code, with the same PAW files. A threshold shift is the vacuum step of a blank, which is the same stack with a layer of HfO₂, less this stack's. The blank's layer has as many cations as this one. What HSE06 adds to the blank is taken from a blank with eight. No cell was tested for whether bonds still join the silica to the hafnia.", "check_against_measurements": "At this dose the method failed its check. With La, Al and Y, mean shifts from the blank were 0.165 V off, where predicting no shift gives 0.166, though the three came out in the measured order. From the stack with no layer, which wasn't the check's zero, they were 0.05 V off. The measured values were interpolated or scaled from other doses, and the other elements and quantities are unchecked at this one. No measured shift was compared for Po.", "limits": "There is no silicon channel, gate metal or fixed charge, and the layer was put at the interface by hand. The potentials have no explicit long-range electrostatics. PET-MAD's energies favour large dipoles more than r²SCAN's do, so it probably exaggerates differences between layers. The slab's free faces can set its gap. The melt's height is fixed by an assumed volume for each oxide, which the added thickness mostly repeats.", "note": "This is one small glass. Its step scatters from glass to glass by 0.6 to 1.2 V, depending on the layer, so only the mean of many is a prediction. A state's shares are as the DFT code divides it among the atoms, and another division would give other shares.", "zero_of_the_shifts": "The blank only adds HfO₂ to HfO₂, which should shift nothing, yet its vacuum step lies 0.21 ± 0.05 V from that of the stack with no layer, for an unknown cause. So the zero of these shifts is unsure by about that much, and those from the blank were mostly more negative than the measured ones.", "threshold_shift_of_all_cells_V": {"mean": -0.795, "standard_error": 0.072, "cells": 125, "mean_from_the_stack_with_no_layer": -0.567}, "r2SCAN": {"vacuum_step_hafnia_less_silica_eV": -0.757, "slab_gap_eV": 2.524, "highest_filled_state_shares": {"O": 0.95, "Si": 0.0, "Hf": 0.05, "Po": 0.0}, "lowest_empty_state_shares": {"O": 0.45, "Si": 0.02, "Hf": 0.02, "Po": 0.51}, "threshold_shift_V": -0.856, "largest_force_left_eV_per_angstrom": 0.066, "dopants": {"Po": {"effective_coordination_number": 3.28, "oxygen_bond_angstrom": 2.043, "share_of_its_oxygens_on_Si": 0.62, "share_of_its_oxygens_on_Hf": 0.46}}, "Si_O_Si_bridges": 40, "oxygens_on_one_Si": 16, "O_O_bonds": 0}, "structure_from_the_learned_potentials": {"cell_angstrom": [10.5, 10.5, 28.0], "elements": "O O O O O O Si O O O O Si O Si O O O O O O Si Si O O O Si O O Si Si O O Si O O O Si Si O O O Si O Si O Si O O O O O Si Si Si O O Si Si O Si O Si O Si O O O Si O O O Si O Hf Hf O O Hf O Hf Hf O O Hf O O Hf O O O O O Hf Hf Hf O O O O O O Hf O Hf O O O Hf O Hf O Hf Hf Hf O O Hf O O O O O O Hf O O O O O O O O Hf O O O Hf Hf O O Hf Hf O O Po O O O O Po O Po O O Po O", "tags": "011100101001001010101011100101000010110010110100011001110010010011011101122211221122222221111111222122221222111221111121211112221121122121222111111111111111", "positions_angstrom": [[5.513, 0.102, 5.533], [9.626, 0.706, 9.825], [0.16, 6.392, 12.038], [6.483, 6.748, 10.076], [1.048, 9.253, 6.296], [4.401, 6.578, 8.421], [4.333, 3.494, 9.7], [0.268, 1.223, 5.492], [8.22, 7.094, 11.991], [9.171, 1.807, 7.478], [7.974, 6.078, 5.364], [4.168, 5.006, 12.493], [6.774, 4.021, 6.342], [9.333, 6.546, 8.105], [8.317, 10.376, 11.903], [2.059, 8.61, 8.61], [9.986, 8.726, 10.791], [5.366, 3.629, 8.423], [9.381, 6.497, 9.703], [2.837, 3.448, 8.983], [5.324, 7.549, 9.325], [8.251, 4.642, 6.142], [4.527, 4.757, 10.87], [7.194, 10.448, 14.513], [6.684, 1.952, 12.13], [6.03, 10.327, 8.547], [4.247, 4.987, 6.379], [6.554, 0.241, 9.996], [10.263, 1.562, 8.63], [2.744, 8.697, 10.069], [8.074, 7.434, 7.55], [4.642, 2.486, 6.124], [9.298, 1.867, 5.858], [9.106, 3.44, 5.42], [0.406, 0.362, 12.032], [2.879, 0.58, 6.032], [6.858, 0.472, 11.562], [1.644, 6.193, 11.44], [4.71, 0.629, 8.006], [7.489, 8.835, 5.437], [4.306, 3.658, 13.322], [4.408, 0.924, 6.416], [2.01, 7.672, 11.029], [2.024, 0.042, 12.196], [7.22, 0.104, 7.493], [6.432, 6.101, 14.585], [5.75, 8.758, 8.31], [9.016, 5.047, 7.531], [2.831, 7.26, 6.476], [1.283, 3.212, 11.407], [2.499, 10.154, 10.697], [1.318, 0.357, 6.412], [1.547, 7.996, 7.202], [1.472, 3.733, 9.854], [2.707, 5.668, 12.538], [1.523, 5.339, 10.059], [7.268, 7.373, 6.117], [4.265, 6.544, 6.799], [5.586, 10.164, 12.296], [5.257, 3.793, 6.811], [1.049, 0.831, 7.949], [3.774, 0.957, 15.913], [5.643, 7.14, 6.157], [7.098, 10.354, 5.881], [4.49, 2.223, 10.636], [4.304, 8.342, 10.3], [0.276, 7.023, 7.485], [9.715, 10.26, 11.125], [5.308, 5.978, 13.26], [0.235, 3.047, 9.09], [8.124, 0.929, 5.22], [9.599, 7.207, 11.141], [0.265, 7.962, 15.012], [0.173, 1.852, 22.35], [0.174, 7.107, 22.348], [5.426, 3.005, 22.771], [2.748, 1.368, 12.651], [1.125, 9.746, 15.072], [8.927, 8.256, 22.773], [8.924, 9.692, 21.244], [3.597, 9.186, 18.31], [9.06, 9.765, 19.178], [1.918, 8.254, 22.774], [7.173, 7.108, 22.353], [7.173, 0.603, 20.763], [3.673, 0.602, 20.761], [1.924, 4.441, 21.251], [5.424, 8.256, 22.78], [8.924, 5.814, 22.721], [3.707, 7.316, 17.946], [3.316, 4.418, 16.939], [0.599, 9.571, 17.023], [7.324, 9.342, 18.384], [4.64, 1.886, 12.615], [0.28, 0.397, 18.582], [7.192, 7.41, 18.261], [7.177, 3.329, 20.956], [3.674, 5.854, 20.766], [0.177, 5.845, 20.768], [0.078, 4.272, 13.865], [0.175, 3.32, 20.959], [3.673, 7.105, 22.352], [5.421, 0.565, 22.718], [1.922, 9.69, 21.243], [10.101, 0.294, 14.659], [0.173, 8.569, 20.95], [1.926, 5.812, 22.722], [5.425, 4.445, 21.247], [8.352, 9.26, 16.634], [9.232, 4.368, 15.303], [0.381, 7.119, 18.127], [5.423, 9.693, 21.249], [8.927, 4.443, 21.25], [7.155, 5.485, 17.942], [9.623, 1.399, 17.357], [2.239, 1.458, 15.662], [1.959, 3.001, 17.02], [8.91, 5.911, 16.69], [1.922, 3.002, 22.779], [8.937, 4.188, 11.334], [3.674, 3.328, 20.962], [1.874, 4.638, 19.091], [1.947, 9.698, 19.178], [3.657, 5.475, 18.526], [3.617, 9.893, 16.4], [8.922, 0.562, 22.717], [3.674, 8.576, 20.964], [0.173, 0.595, 20.765], [7.688, 5.201, 14.006], [8.75, 4.711, 19.099], [7.172, 5.855, 20.769], [7.118, 3.416, 17.235], [9.796, 7.889, 16.669], [8.924, 3.004, 22.776], [5.422, 5.814, 22.721], [6.863, 0.642, 17.299], [7.174, 1.859, 22.346], [0.033, 5.297, 18.506], [7.173, 8.576, 20.962], [1.922, 0.56, 22.715], [3.672, 1.855, 22.347], [8.557, 0.816, 15.787], [5.466, 4.708, 18.991], [4.272, 1.886, 17.165], [10.048, 2.9, 12.479], [6.122, 5.715, 16.103], [0.293, 4.111, 16.763], [8.578, 2.619, 14.879], [5.378, 9.666, 19.057], [7.224, 5.382, 11.587], [1.605, 1.899, 18.532], [6.036, 2.181, 18.321], [6.84, 7.672, 14.467], [2.229, 9.478, 13.392], [5.628, 9.358, 14.239], [4.71, 1.012, 14.61]]}, "structure_after_r2SCAN": {"cell_angstrom": [10.5, 10.5, 28.0], "elements": "O O O O O O Si O O O O Si O Si O O O O O O Si Si O O O Si O O Si Si O O Si O O O Si Si O O O Si O Si O Si O O O O O Si Si Si O O Si Si O Si O Si O Si O O O Si O O O Si O Hf Hf O O Hf O Hf Hf O O Hf O O Hf O O O O O Hf Hf Hf O O O O O O Hf O Hf O O O Hf O Hf O Hf Hf Hf O O Hf O O O O O O Hf O O O O O O O O Hf O O O Hf Hf O O Hf Hf O O Po O O O O Po O Po O O Po O", "tags": "011100101001001010101011100101000010110010110100011001110010010011011101122211221122222221111111222122221222111221111121211112221121122121222111111111111111", "positions_angstrom": [[5.513, 0.102, 5.533], [9.597, 0.723, 9.825], [0.087, 6.375, 11.991], [6.452, 6.767, 10.082], [1.048, 9.253, 6.296], [4.401, 6.578, 8.421], [4.324, 3.509, 9.682], [0.268, 1.223, 5.492], [8.164, 7.124, 12.0], [9.171, 1.807, 7.478], [7.974, 6.078, 5.364], [4.06, 5.032, 12.417], [6.774, 4.021, 6.342], [9.333, 6.546, 8.105], [8.255, 10.344, 11.898], [2.059, 8.61, 8.61], [9.956, 8.737, 10.788], [5.366, 3.629, 8.423], [9.322, 6.511, 9.7], [2.837, 3.448, 8.983], [5.298, 7.567, 9.322], [8.251, 4.642, 6.142], [4.452, 4.796, 10.814], [6.915, 10.501, 14.399], [6.646, 1.918, 12.147], [6.03, 10.327, 8.547], [4.247, 4.987, 6.379], [6.531, 0.224, 10.002], [10.263, 1.562, 8.63], [2.712, 8.698, 10.081], [8.074, 7.434, 7.55], [4.642, 2.486, 6.124], [9.298, 1.867, 5.858], [9.106, 3.44, 5.42], [0.344, 0.395, 12.023], [2.879, 0.58, 6.032], [6.786, 0.435, 11.579], [1.564, 6.188, 11.388], [4.71, 0.629, 8.006], [7.489, 8.835, 5.437], [4.328, 3.721, 13.274], [4.408, 0.924, 6.416], [1.992, 7.672, 11.057], [1.97, 0.119, 12.171], [7.22, 0.104, 7.493], [6.145, 6.198, 14.508], [5.75, 8.758, 8.31], [9.016, 5.047, 7.531], [2.831, 7.26, 6.476], [1.148, 3.335, 11.413], [2.436, 10.152, 10.694], [1.318, 0.357, 6.412], [1.547, 7.996, 7.202], [1.451, 3.756, 9.836], [2.566, 5.588, 12.499], [1.489, 5.374, 9.978], [7.268, 7.373, 6.117], [4.265, 6.544, 6.799], [5.444, 10.164, 12.252], [5.257, 3.793, 6.811], [1.049, 0.831, 7.949], [3.419, 1.06, 15.834], [5.643, 7.14, 6.157], [7.098, 10.354, 5.881], [4.516, 2.26, 10.633], [4.274, 8.349, 10.3], [0.276, 7.023, 7.485], [9.659, 10.268, 11.124], [5.126, 6.103, 13.114], [0.232, 3.046, 9.074], [8.124, 0.929, 5.22], [9.525, 7.228, 11.133], [-0.024, 8.118, 14.839], [-0.31, 1.908, 22.214], [-0.309, 7.163, 22.213], [4.943, 3.061, 22.636], [2.691, 1.48, 12.514], [0.857, 9.881, 14.996], [8.444, 8.313, 22.637], [8.441, 9.748, 21.109], [3.138, 9.272, 18.244], [8.604, 9.797, 19.046], [1.435, 8.311, 22.639], [6.69, 7.164, 22.218], [6.69, 0.659, 20.628], [3.19, 0.659, 20.626], [1.44, 4.497, 21.116], [4.941, 8.312, 22.645], [8.441, 5.87, 22.586], [3.235, 7.412, 17.845], [2.892, 4.517, 16.814], [0.162, 9.694, 16.877], [6.875, 9.402, 18.239], [4.603, 1.926, 12.609], [-0.171, 0.471, 18.49], [6.598, 7.492, 18.084], [6.694, 3.385, 20.821], [3.19, 5.91, 20.631], [-0.306, 5.902, 20.633], [-0.246, 4.277, 13.878], [-0.308, 3.376, 20.824], [3.19, 7.161, 22.217], [4.938, 0.621, 22.583], [1.439, 9.746, 21.108], [9.871, 0.491, 14.545], [-0.31, 8.626, 20.814], [1.443, 5.869, 22.587], [4.942, 4.502, 21.112], [7.971, 9.284, 16.515], [8.837, 4.364, 15.283], [0.013, 7.19, 17.946], [4.94, 9.749, 21.114], [8.444, 4.499, 21.115], [6.703, 5.565, 17.868], [9.14, 1.51, 17.32], [1.91, 1.606, 15.521], [1.55, 3.097, 16.935], [8.5, 6.002, 16.59], [1.438, 3.058, 22.644], [8.758, 4.206, 11.3], [3.191, 3.384, 20.827], [1.419, 4.678, 18.946], [1.446, 9.721, 19.052], [3.195, 5.566, 18.412], [3.157, 10.004, 16.324], [8.439, 0.618, 22.581], [3.191, 8.632, 20.828], [-0.31, 0.652, 20.63], [7.408, 5.29, 13.939], [8.293, 4.798, 18.974], [6.689, 5.911, 20.633], [6.736, 3.521, 17.088], [9.454, 7.96, 16.47], [8.441, 3.06, 22.641], [4.939, 5.87, 22.586], [6.452, 0.693, 17.13], [6.691, 1.915, 22.21], [-0.414, 5.404, 18.411], [6.69, 8.633, 20.827], [1.439, 0.616, 22.58], [3.189, 1.911, 22.212], [8.269, 0.846, 15.677], [4.996, 4.76, 18.852], [3.911, 1.989, 17.083], [9.894, 2.974, 12.422], [5.72, 5.778, 15.972], [-0.15, 4.146, 16.712], [8.172, 2.649, 14.79], [4.93, 9.768, 18.922], [7.113, 5.462, 11.623], [1.215, 1.905, 18.384], [5.702, 2.249, 18.161], [6.563, 7.762, 14.38], [2.166, 9.626, 13.428], [5.352, 9.418, 14.193], [4.437, 1.043, 14.586]]}, "run_times": ["melt and quench of 2 cells with the learned potential PET-MAD, 64 runs (156 atoms): 1,996 to 5,693 s each on 4 vCPUs (AMD EPYC, Intel Xeon).", "r²SCAN relaxation, 128 runs (156 atoms): 351 to 2,498 s each on 16 vCPUs (AMD EPYC, Intel Xeon).", "HSE06 single point, 4 runs (156 atoms): 860 to 1,402 s each on 16 vCPUs (AMD EPYC, Intel Xeon)."]}